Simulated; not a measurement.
{"formula": "Sc4Rh2AuIn", "space_group": "R-3m", "property": "plasma frequency and Fermi velocity", "method": {"name": "r²SCAN", "program": "The DFT code and BoltzTraP2 26.3.1", "known_error": "In our tests on 28 metals, its plasma frequencies missed the measured ones by 13% in the median and were mostly too high, most of all in the magnets Fe and FeSn, at 1.7 and 2.6 times the measured."}, "notes": ["BoltzTraP2 interpolated the bands from 8570 irreducible k-points. The sums over the Fermi surface are at 300 K, without spin–orbit coupling. The plasma frequency is Drude's, unscreened. All electrons are taken to have one mean free path λ, which isn't calculated. Correlations that make electrons heavier are left out."], "values": {"plasma_frequency_eV": 4.89, "rms_fermi_velocity_1e5_m_per_s": 5.13, "resistivity_times_mean_free_path_1e-16_ohm_m2": 11.1, "lowest_plasma_frequency_eV": 4.56, "highest_plasma_frequency_eV": 5.04, "resistivity_times_mean_free_path_along_best_axis_1e-16_ohm_m2": 10.4, "resistivity_times_mean_free_path_along_worst_axis_1e-16_ohm_m2": 12.8}, "structure": {"cell": {"a": 4.731, "c": 23.148}, "sites": [["Sc", "6c", 0, 0, 0.121], ["Sc", "6c", 0, 0, 0.3714], ["Rh", "6c", 0, 0, 0.2456], ["Au", "3a", 0, 0, 0], ["In", "3b", 0, 0, 0.5]], "relaxed_in": "r²SCAN", "starting_structure": "a calculated one from the Alexandria database"}, "ground_state": {"method": "r²SCAN", "program": "dft", "energy_above_hull_meV_per_atom": 101, "magnetic_order": "none"}, "notes_on_the_results": {"notes": ["The plasma frequency is 5.04 eV in the ab plane and 4.56 along c, with a root mean square of 4.89. On their own k-mesh, these sums have 0.65 states per eV and atom at the Fermi level.", "The resistivity times λ is 10.4 × 10⁻¹⁶ Ω m² in the ab plane and 12.8 along c, with a harmonic mean of 11.1."]}, "run_times": {"this_property": ["r²SCAN single point with band energies, 2 runs (8 atoms, 338 k-points): 23 s (bands at 58 k-points) and 34 s (bands at 144 k-points) on 4 vCPUs (Intel Xeon).", "r²SCAN single point with band energies, 14 runs (8 atoms, 338 k-points): from 9 s (bands at 320 k-points) to 52 s (bands at 1,714 k-points) on 16 vCPUs, summing to 6.6 min.", "BoltzTraP2, band interpolation and Boltzmann transport, 5 runs (8 atoms): from 5 s (5 bands, 58 irreducible k-points) to 60 s (6 bands, 2,891 irreducible k-points) on 4 vCPUs (AMD EPYC), summing to 87 s.", "BoltzTraP2, band interpolation and Boltzmann transport (8 atoms, 6 bands, 8,570 irreducible k-points): 4.7 min on 32 vCPUs (AMD EPYC).", "Together these used 4.4 vCPU-hours."]}}